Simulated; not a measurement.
{"formula": "Ba3LaO4", "space_group": "I4/mmm", "property": "relaxed structure and formation energy", "method": {"name": "r²SCAN", "program": "dft", "known_error": "On oxides and halides in our tests, it missed measured formation enthalpies by 0.07 eV per atom and volumes by 1% on average. Its competing phases and elements may have used any of our builds. Put on one zero, their energies agreed within 0.13 meV per atom in nine of ten, but about one magnetic run in fifty ended in another state."}, "notes": ["A learned potential took the relaxation's first steps, and DFT finished it. No distortion of lower symmetry was looked for, except any that an order of spins or orbitals brings, so the crystal may be unstable against one.", "The hull is built from a list of measured and predicted phases of these elements, in the same method. Most of those were relaxed by a learned potential and then loosely by DFT, which in a few left the potential's cell as it was.", "The states at the Fermi level are averaged over about 0.1 eV.", "A label such as Ba1 counts that element's sites, in the structure's order.", "The formation energy is relative to bcc Ba, double hcp La and O₂ molecules.", "Our list of phases has no other structure of this formula, so none was compared."], "values": {"formation_energy_eV_per_atom": -2.816, "energy_above_hull_meV_per_atom": 69, "cohesive_energy_eV_per_atom": 5.49, "band_gap_eV": 0.0, "states_at_fermi_level_per_eV_per_atom": 0.23, "unenhanced_sommerfeld_coefficient_mJ_per_K2_per_mol_of_atoms": 0.55, "density_g_per_cm3": 6.37, "volume_Å3_per_atom": 20.03, "magnetic_order": "none", "dimensions_of_bonding": 3, "is_polar": false, "nearest_neighbours_Å": {"La–O": 2.42, "Ba–O": 2.71}, "neighbours": {"Ba1": "6 O (4 at 2.71 and 2 at 3.04 Å) [BaO₆ octahedron, uneven bonds]", "Ba2": "6 O at 2.73 Å [BaO₆ octahedron, angles 83 to 97°]", "La": "6 O (2 at 2.42 and 4 at 2.71 Å, the nearest two 180° apart) [LaO₆ octahedron, uneven bonds]", "O1": "4 Ba (2 at 2.71 and 2 at 2.73 Å) and 2 La at 2.71 Å", "O2": "1 La at 2.42 Å and 5 Ba (4 at 2.73 and 1 at 3.04 Å)"}, "shortest_distances_of_other_pairs_Å": {"Ba–Ba": 3.83, "Ba–La": 3.83}, "lowest_mixture_of_other_formulas": [{"formula": "BaLa2O4", "space_group": "Pnma", "share_of_atoms": 0.438, "formation_energy_eV_per_atom": -3.432, "structure_is_from": "the Materials Project"}, {"formula": "BaO", "space_group": "Fm-3m", "share_of_atoms": 0.375, "formation_energy_eV_per_atom": -2.759, "structure_is_from": "the Materials Project"}, {"formula": "Ba2O", "space_group": "Ibam", "share_of_atoms": 0.188, "formation_energy_eV_per_atom": -1.86, "structure_is_from": "our own calculations"}], "energy_above_that_mixture_meV_per_atom": 69}, "structure": {"cell": {"a": 5.418, "c": 10.921}, "sites": [["Ba", "2a", 0, 0, 0], ["Ba", "4d", 0, 0.5, 0.25], ["La", "2b", 0, 0, 0.5], ["O", "4c", 0, 0.5, 0], ["O", "4e", 0, 0, 0.2787]], "relaxed_in": "r²SCAN", "before_relaxation": {"source": "a calculated one from the Alexandria database", "space_group": "I4/mmm", "cell": {"a": 5.48, "c": 11.023}, "sites": [["Ba", "2a", 0, 0, 0], ["Ba", "4d", 0, 0.5, 0.25], ["La", "2b", 0, 0, 0.5], ["O", "4c", 0, 0.5, 0], ["O", "4e", 0, 0, 0.2823]]}}, "notes_on_the_results": {"notes": ["Through its 6 O, Ba1 shares edges with 8 Ba and 4 La, and corners with 4 Ba (Ba–O–Ba 180°) and 2 La. Through its 6 O, Ba2 shares edges with 8 Ba and 4 La, and corners with 6 Ba (Ba–O–Ba 167 to 180°). Through its 6 O, La shares edges with 12 Ba, and corners with 2 Ba and 4 La (La–O–La 180°).", "No lower state came from starting with parallel spins."]}, "run_times": {"relaxation_and_ground_state": ["The learned potential PET-MAD, first guess at the structure, which DFT may not use (8 atoms): 15 s on 4 vCPUs (AMD EPYC).", "r²SCAN single point, 5 runs (8 atoms): from 6 s (147 k-points, light settings) to 12 s (600 k-points) on 4 vCPUs (AMD EPYC), summing to 43 s.", "r²SCAN relaxation (8 atoms, 245 k-points, 5 steps): 14 s on 4 vCPUs (AMD EPYC).", "r²SCAN single point with band energies (8 atoms, 288 k-points, bands at 153 k-points): 8 s on 16 vCPUs (AMD EPYC).", "Together these used 6.9 vCPU-minutes."]}}